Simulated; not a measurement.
{"formula": "Rb2BeGeBr6", "space_group": "R3", "property": "electric field gradients and quadrupole couplings", "method": {"name": "r²SCAN+rVV10", "program": "dft", "known_error": "In our tests on 74 crystals, 83 quadrupole couplings of various elements lay typically 10% from the measured ones, and within 25% four times in five, though small ones can be far off."}, "notes": ["The gradients are for atoms at rest. Vzz is the tensor's principal value of largest size. A coupling is the size of eQVzz/h, for the isotope's tabulated quadrupole moment Q (Stone, IAEA, INDC(NDS)-0833, 2021). A site's number counts its element's sites in the structure's order.", "The remaining notes are on the crystal's structure and ground state.", "The gap of a halide in r²SCAN+rVV10 is typically 25 to 35% too narrow, by our tests."], "caution": "The crystal's structure or ground state is in some doubt; see the notes after the results.", "structure": {"cell": {"a": 7.494, "c": 20.635}, "sites": [["Rb", "3a", 0, 0, 0], ["Rb", "3a", 0, 0, 0.4985], ["Be", "3a", 0, 0, 0.2042], ["Ge", "3a", 0, 0, 0.7478], ["Br", "9b", 0.1383, 0.8042, 0.3538], ["Br", "9b", 0.1486, 0.3496, 0.8619]], "relaxed_in": "r²SCAN+rVV10", "starting_structure": "a calculated one from the Alexandria database"}, "values": {"sites": {"Rb1": {"Vzz_1e21_V_per_m2": 2.88, "asymmetry": 0.0, "isotope": "87Rb", "quadrupole_coupling_size_MHz": 9.3, "highest_NQR_line_MHz": 4.65}, "Rb2": {"Vzz_1e21_V_per_m2": 0.4, "asymmetry": 0.0, "isotope": "87Rb", "quadrupole_coupling_size_MHz": 1.31, "highest_NQR_line_MHz": 0.653}, "Be": {"Vzz_1e21_V_per_m2": 0.92, "asymmetry": 0.0, "isotope": "9Be", "quadrupole_coupling_size_MHz": 1.18, "highest_NQR_line_MHz": 0.591}, "Ge": {"Vzz_1e21_V_per_m2": -5.53, "asymmetry": 0.0, "isotope": "73Ge", "quadrupole_coupling_size_MHz": 26.2, "highest_NQR_line_MHz": 4.37}, "Br1": {"Vzz_1e21_V_per_m2": 25.8, "asymmetry": 0.06, "Vzz_axis": "towards a neighbouring Ge", "isotope": "79Br", "quadrupole_coupling_size_MHz": 193, "highest_NQR_line_MHz": 96.5}, "Br2": {"Vzz_1e21_V_per_m2": 19.6, "asymmetry": 0.38, "Vzz_axis": "towards a neighbouring Be", "isotope": "79Br", "quadrupole_coupling_size_MHz": 146, "highest_NQR_line_MHz": 74.8}}}, "ground_state": {"method": "r²SCAN+rVV10", "program": "dft", "energy_above_hull_meV_per_atom": 49, "magnetic_order": "none"}, "notes_on_the_results": {"notes": ["By Löwdin's projections, Br1's p orbital along the axis of Vzz holds 1.60 electrons, and the two across it 1.92 each on average; Br2's p orbital along the axis of Vzz holds 1.65 electrons, and the two across it 1.88 each on average. These counts move charge from anions to cations, so they compare only between sites with like neighbours, and to about 0.03 electron. In our tests such counts followed large changes of a gradient, but not always those of about 10%.", "The remaining notes are on the crystal's structure and ground state.", "The crystal's relaxation moved far from the starting structure."]}, "run_times": {"this_property": ["r²SCAN+rVV10 single point with electric field gradients (10 atoms, 5×5×5 k-mesh): 26 s on 4 vCPUs (AMD EPYC).", "r²SCAN+rVV10 single point (10 atoms, 5×5×5 k-mesh): 70 s on 4 vCPUs (Intel Xeon).", "Together these used 6.4 vCPU-minutes."]}}